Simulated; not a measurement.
{"formula": "Ag3MnCl8", "space_group": "C2/m", "property": "Bader charges", "method": {"name": "r²SCAN+U+rVV10 (U = 1.7 eV on Mn), with Bader's analysis of the density", "program": "our DFT code", "known_error": "In our tests on over 100 crystals, our DFT code's and VASP's mean charges of an element differed by 0.01 e in the median, and by about 0.3 e at most, in perchlorates, where our DFT code's match a calculation with all the electrons."}, "notes": ["Sites are numbered by element in the order of the structure's list, and are given only where an element's atoms differ by 0.05 e or more.", "A Bader charge is not an oxidation state: in a salt it's usually smaller, and in an alloy it also counts how the atoms share the space.", "Our own script averages the atoms' charges, and gives any maximum of the density on a bond between two like atoms of a non-metal or metalloid to those atoms.", "Electrons between the atoms, as in an electride, count as an atom's unless the density has a maximum there.", "The remaining notes are on the crystal's structure and ground state.", "r²SCAN+U+rVV10 can choose the wrong magnetic order, or give one to a crystal that really has none."], "caution": "The crystal's structure or ground state is in some doubt; see the notes after the results.", "structure": {"cell": {"a": 12.891, "b": 7.17, "c": 6.868, "beta": 117.37}, "sites": [["Ag", "2a", 0, 0, 0], ["Ag", "4f", 0.25, 0.25, 0.5], ["Mn", "2b", 0, 0.5, 0], ["Cl", "4i", 0.2613, 0, 0.2669], ["Cl", "4i", 0.2696, 0, 0.7729], ["Cl", "8j", 0.0079, 0.2459, 0.7592]], "relaxed_in": "r²SCAN+U+rVV10 (U = 1.7 eV on Mn)", "starting_structure": "a calculated one from the Alexandria database"}, "values": {"mean_charges_e": {"Ag": 0.83, "Mn": 1.46, "Cl": -0.49}, "charges_of_unlike_sites_e": {"Cl1": -0.41, "Cl2": -0.48, "Cl3": -0.54}, "mean_basin_volumes_Å3": {"Ag": 16.9, "Mn": 11.2, "Cl": 27.5}}, "ground_state": {"method": "r²SCAN+U+rVV10", "program": "our DFT code", "energy_above_hull_meV_per_atom": 18, "magnetic_order": "antiferromagnetic"}, "notes_on_the_results": {"notes": ["The remaining notes are on the crystal's structure and ground state.", "The crystal comes out as a metal with its U, which suits insulators: a U favours moments, and an order of charges or orbitals that would open a gap can be missed."]}, "run_times": {"this_property": ["Our DFT code, r²SCAN+U+rVV10 single point with Bader charges (24 atoms, 192 k-points, spin-polarised): 3.4 min on 16 vCPUs (Intel Xeon)."]}}